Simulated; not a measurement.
{"formula": "ZnRh2Se4", "space_group": "Fd-3m", "property": "point defect", "of": {"defect": "Zn on Se's site"}, "method": {"name": "HSE06 supercell at one k-point, with the atoms held where r²SCAN left them after a search in PBEsol, and corrected for its size", "program": "VASP 6.6.1, with our DFT code for the band gap and the permittivities, and pydefect 0.10.1 for the correction"}, "notes": ["This method has missed carriers that trap themselves on low-spin Co in its oxides, so it may miss one on Rh here, and a level near a band edge may in truth be deeper.", "Each charge's spin was chosen at a k-point that splits degenerate levels, and in PBEsol unless another came close there, so a higher one may be the true one. Only the nearest neighbours are listed, so longer bonds may be left out."], "caution": "Some of these results are doubtful; see the notes after them.", "structure": {"origin_choice": 2, "cell": {"a": 10.454}, "sites": [["Zn", "8a", 0.125, 0.125, 0.125], ["Rh", "16d", 0.5, 0.5, 0.5], ["Se", "32e", 0.2623, 0.2623, 0.2623]], "relaxed_in": "r²SCAN", "starting_structure": "a calculated one, made by putting other elements into a structure from the Materials Project or the Crystallography Open Database and relaxing it with the learned potential PET-OMat"}, "values": {"host_band_gap_eV": 1.33, "stable_charges": [1, 0], "further_charges_may_be_stable": true, "transition_levels": [{"charges": "+1/0", "above_valence_band_eV": null, "below_conduction_band_eV": null}]}, "ground_state": {"method": "r²SCAN", "program": "our DFT code", "energy_above_hull_meV_per_atom": 5, "magnetic_order": "none"}, "notes_on_the_results": {"notes": ["Charges from +2 to −4 were calculated, in a supercell of 56 atoms whose images lie 10.5 Å apart. There, at one mean-value k-point, away from Γ, VASP relaxed 17 defect structures with PBEsol, and then, with r²SCAN, the best at each charge that the defect held. A relaxation stops, often at its first step in the second functional, once it is predicted to gain under 4 meV more in the first or 8 meV in the second, and that gain is counted. One that runs out of steps may have up to 50 meV left. The size correction (after Kumagai and Oba) uses a static permittivity of 15.4.", "VASP then ran HSE06 on three of the defect's structures and on the perfect cell, with the atoms held. Those are the states that were stable in r²SCAN or might become so, and the hybrid hasn't tested any other charge. The valence-band top is the perfect cell's highest level, moved by r²SCAN's step from its k-point to the true top, and the gap of 1.3 eV is HSE06's by our DFT code.", "A carrier that is widely spread in r²SCAN isn't shown to be localised in the hybrid. In so small a cell its exchange with itself and the size correction then make its level too deep, so that isn't settled.", "A charge of +2 isn't counted, since its last carriers may belong to the host, and stay near the defect only in so small a cell. But it may be a real state of the defect.", "As the Fermi level rises through the gap, the defect's charge seems to go from +2 to +1, then 0. (+2/+1) isn't settled, and came out 0.37 eV above the valence-band top and 0.96 eV below the conduction-band bottom. (+1/0) isn't settled, and came out 0.94 eV above the valence-band top and 0.39 eV below the conduction-band bottom. No negative state was found to be stable in the gap.", "Counting from the valence-band top, the study from r²SCAN's energies, in the same gap, has (+1/0) at 1.29 eV.", "At a charge of 0, with two unpaired electrons and 48% of the atoms' spin on two Rh, it has 1 Zn at 2.46 Å and 3 Rh at 2.55 to 2.61 Å, where Se had 1 Zn at 2.49 Å and 3 Rh at 2.49 Å, and lies 0.3 Å off the site. At a charge of +1, with one unpaired electron and 61% of the atoms' spin on three Rh and two Zn, it has 1 Zn at 2.46 Å and 3 Rh at 2.61 Å, where Se had 1 Zn at 2.49 Å and 3 Rh at 2.49 Å, and lies 0.4 Å off the site. At a charge of +2, it has 1 Zn at 2.56 Å and 3 Rh at 2.60 Å, where Se had 1 Zn at 2.49 Å and 3 Rh at 2.49 Å, and lies 0.4 Å off the site.", "The remaining notes are on the crystal's structure and ground state.", "At its size, the gap in r²SCAN is typically 20 to 40% too narrow, by our tests, and can be under half the real one."], "on_the_method": {"known_error": "This sort of defect wasn't checked systematically, but donors' levels deeper than 0.1 eV were 0.3 eV from measured ones on average, and anion vacancies' 0.5 eV."}}, "run_times": {"this_property": ["Our DFT code, r²SCAN single point (14 atoms, 3×3×3 k-mesh): 6 s on 4 vCPUs (AMD EPYC).", "Our DFT code, HSE06 single point with band energies (14 atoms, 4×4×4 k-mesh, bands at 3 k-points): 89 s on 16 vCPUs (AMD EPYC).", "Our DFT code, r²SCAN single point with band energies (14 atoms, 4×4×4 k-mesh, bands at 4 k-points): 9 s on 4 vCPUs (Intel Xeon).", "Our DFT code, r²SCAN DFPT Γ-point phonons, permittivity and Born charges with their ground state (14 atoms, 5×5×5 k-mesh, further k-points of its own for the field's response): 72 s on 16 vCPUs (AMD EPYC).", "pydefect, finite-size charge corrections, 17 runs: 2 to 4 s each on 4 vCPUs (AMD EPYC), summing to 37 s.", "Its runs, timed or not, include those on the perfect crystal, and the semilocal search for the defect's structures."]}}